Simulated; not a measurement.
{"formula": "Ca2Rh5AlSi2", "space_group": "P4/mbm", "property": "Bader charges", "method": {"name": "r²SCAN, with Bader's analysis of the density", "program": "our DFT code", "known_error": "In our tests on over 100 crystals, our DFT code's and VASP's mean charges of an element differed by 0.01 e in the median, and by about 0.3 e at most, in perchlorates, where our DFT code's match a calculation with all the electrons."}, "notes": ["Sites are numbered by element in the order of the structure's list, and are given only where an element's atoms differ by 0.05 e or more.", "A Bader charge is not an oxidation state: in a salt it's usually smaller, and in an alloy it also counts how the atoms share the space.", "Our own script averages the atoms' charges, and gives any maximum of the density on a bond between two like atoms of a non-metal or metalloid to those atoms.", "Electrons between the atoms, as in an electride, count as an atom's unless the density has a maximum there."], "values": {"mean_charges_e": {"Ca": 1.34, "Rh": -1.15, "Al": 1.52, "Si": 0.77}, "charges_of_unlike_sites_e": {"Rh1": -1.02, "Rh2": -1.18}, "mean_basin_volumes_Å3": {"Ca": 11.8, "Rh": 20.8, "Al": 8.6, "Si": 10.4}}, "structure": {"cell": {"a": 9.965, "c": 3.166}, "sites": [["Ca", "4g", 0.173, 0.673, 0], ["Rh", "2c", 0, 0.5, 0.5], ["Rh", "8j", 0.0677, 0.2067, 0.5], ["Al", "2a", 0, 0, 0], ["Si", "4g", 0.3724, 0.8724, 0]], "relaxed_in": "r²SCAN", "starting_structure": "a calculated one from the Alexandria database"}, "ground_state": {"method": "r²SCAN", "program": "our DFT code", "energy_above_hull_meV_per_atom": 41, "magnetic_order": "none"}, "run_times": {"this_property": ["Our DFT code, r²SCAN single point with Bader charges (20 atoms, 288 k-points): 21 s on 16 vCPUs (Intel Xeon)."]}}